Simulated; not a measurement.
{"formula": "BaPdPtAl2", "space_group": "P4/nmm", "property": "plasma frequency and Fermi velocity", "method": {"name": "r²SCAN", "program": "The DFT code and BoltzTraP2 26.3.1", "known_error": "In our tests on 28 metals, its plasma frequencies missed the measured ones by 13% in the median and were mostly too high, most of all in the magnets Fe and FeSn, at 1.7 and 2.6 times the measured."}, "notes": ["BoltzTraP2 interpolated the bands from 252 irreducible k-points. The sums over the Fermi surface are at 300 K, without spin–orbit coupling. The plasma frequency is Drude's, unscreened. All electrons are taken to have one mean free path λ, which isn't calculated. Correlations that make electrons heavier are left out."], "structure": {"origin_choice": 2, "cell": {"a": 4.519, "c": 10.334}, "sites": [["Ba", "2c", 0.25, 0.25, 0.2441], ["Pd", "2a", 0.75, 0.25, 0], ["Pt", "2c", 0.25, 0.25, 0.6245], ["Al", "2b", 0.75, 0.25, 0.5], ["Al", "2c", 0.25, 0.25, 0.8854]], "relaxed_in": "r²SCAN", "starting_structure": "a calculated one from the Open Quantum Materials Database"}, "values": {"plasma_frequency_eV": 4.57, "rms_fermi_velocity_1e5_m_per_s": 5.52, "resistivity_times_mean_free_path_1e-16_ohm_m2": 13.7, "lowest_plasma_frequency_eV": 3.1, "highest_plasma_frequency_eV": 5.15, "resistivity_times_mean_free_path_along_best_axis_1e-16_ohm_m2": 10.5, "resistivity_times_mean_free_path_along_worst_axis_1e-16_ohm_m2": 36.3}, "ground_state": {"method": "r²SCAN", "program": "dft", "energy_above_hull_meV_per_atom": 71, "magnetic_order": "none"}, "notes_on_the_results": {"notes": ["The plasma frequency is 5.15 eV in the ab plane and 3.10 along c, with a root mean square of 4.57. On their own k-mesh, these sums have 0.55 states per eV and atom at the Fermi level.", "The resistivity times λ is 10.5 × 10⁻¹⁶ Ω m² in the ab plane and 36.3 along c, with a harmonic mean of 13.7."]}, "run_times": {"this_property": ["r²SCAN single point with band energies (10 atoms, 216 k-points, bands at 50 k-points): 29 s on 4 vCPUs (Intel Xeon).", "r²SCAN single point with band energies, 4 runs (10 atoms, 216 k-points): from 7 s (bands at 105 k-points) to 26 s (bands at 320 k-points) on 16 vCPUs, summing to 52 s.", "BoltzTraP2, band interpolation and Boltzmann transport, 3 runs (10 atoms, 10 bands): from 5 s (50 irreducible k-points) to 5 s (252 irreducible k-points) on 4 vCPUs (AMD EPYC), summing to 15 s.", "Together these used 17 vCPU-minutes."]}}